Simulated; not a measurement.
{"formula": "Mg3(BO3)2", "space_group": "Pnnm", "property": "point defect", "of": {"defect": "interstitial O"}, "method": {"name": "HSE06 supercell at one k-point, with the atoms held where r²SCAN left them after a search in PBEsol, and corrected for its size", "program": "VASP 6.6.1, with our DFT code for the band gap and the permittivities, and pydefect 0.10.1 for the correction"}, "notes": ["Charges from +2 to −2 were calculated, in a supercell of 88 atoms whose images lie 10.0 Å apart. There, at one mean-value k-point, away from Γ, VASP relaxed 15 defect structures with PBEsol, and then, with r²SCAN, the best at each charge that the defect held. A relaxation stops, often at its first step in the second functional, once it is predicted to gain under 4 meV more in the first or 8 meV in the second, and that gain is counted. One that runs out of steps may have up to 50 meV left. The size correction (after Kumagai and Oba) uses a static permittivity of 7.0 to 7.4 by axis.", "Each charge's spin was chosen at a k-point that splits degenerate levels, and in PBEsol unless another came close there, so a higher one may be the true one. Only its likeliest places were calculated, so a lower one may have been missed. Only the nearest neighbours are listed, so longer bonds may be left out.", "The remaining notes are on the crystal's structure and ground state.", "The gap in r²SCAN is typically 20 to 30% too narrow, by our tests."], "caution": "Some of these results are doubtful; see the notes after them.", "values": {"host_band_gap_eV": 7.27, "stable_charges": [1, 0, -2], "transition_levels": [{"charges": "+1/0", "above_valence_band_eV": 0.9, "below_conduction_band_eV": 6.36}, {"charges": "0/-2", "above_valence_band_eV": 3.41, "below_conduction_band_eV": 3.85}]}, "structure": {"cell": {"a": 4.499, "b": 5.39, "c": 8.411}, "sites": [["Mg", "2a", 0, 0, 0], ["Mg", "4f", 0, 0.5, 0.1867], ["B", "4g", 0.4539, 0.2555, 0], ["O", "4g", 0.2508, 0.6793, 0], ["O", "8h", 0.2019, 0.7044, 0.3609]], "relaxed_in": "r²SCAN", "starting_structure": "a measured one from the Crystallography Open Database"}, "ground_state": {"method": "r²SCAN", "program": "our DFT code", "energy_above_hull_meV_per_atom": 0, "magnetic_order": "none"}, "notes_on_the_results": {"notes": ["VASP then ran HSE06 on four of the defect's structures and on the perfect cell, with the atoms held. Those are the states that were stable in r²SCAN or might become so, and the hybrid hasn't tested any other charge. The valence-band top is the perfect cell's highest level, moved by r²SCAN's step from its k-point to the true top, and the gap of 7.3 eV is HSE06's by our DFT code.", "As the Fermi level rises through the gap, the defect's charge goes from +1 to 0, then −2. (+1/0) lies 0.90 eV above the valence-band top and 6.36 eV below the conduction-band bottom. (0/−2) lies 3.41 eV above the valence-band top and 3.85 eV below the conduction-band bottom. It takes more than one electron at once (negative U), and there the charge −1 lies 0.24 eV higher.", "Counting from the valence-band top, the study from r²SCAN's energies, in the same gap, has (+1/0) at 1.15 eV; (0/−2) at 3.49 eV.", "At a charge of −2, it has 2 B at 1.42 to 1.54 Å and 2 Mg at 1.88 to 2.10 Å, and 2 O atoms have moved 0.7 Å away from it. At a charge of 0, it has 1 O at 1.48 Å. At a charge of +1, with one unpaired electron and 78% of the atoms' spin on two O, it has 1 O at 1.39 Å.", "At a charge of +1, HSE06 leaves a force of 1.9 eV/Å, net of any in the perfect cell, on an atom, so that state might gain up to some tenths of an eV by relaxing.", "HSE06 often makes so wide a gap too narrow, by a few tenths of an eV or, in the widest, by over 2 eV, so levels may lie further from one edge or both than is given, and one just inside the true gap may be missed."], "on_the_method": {"known_error": "This sort of defect wasn't checked systematically, but donors' levels deeper than 0.1 eV were 0.3 eV from measured ones on average, and anion vacancies' 0.5 eV."}}, "run_times": {"this_property": ["Our DFT code, r²SCAN single point (22 atoms, 48 k-points): 7 s on 4 vCPUs (AMD EPYC).", "Our DFT code, HSE06 single point with band energies (22 atoms, 32 k-points, bands at 1 k-point): 38 s on 16 vCPUs (AMD EPYC).", "Our DFT code, r²SCAN single point with band energies (22 atoms, 108 k-points, bands at 4 k-points): 11 s on 4 vCPUs (AMD EPYC).", "Our DFT code, r²SCAN DFPT Γ-point phonons, permittivity and Born charges with their ground state (22 atoms, 48 k-points, further k-points of its own for the field's response): 25 s on 16 vCPUs (AMD EPYC).", "pydefect, finite-size charge corrections, 17 runs: 2 to 3 s each on 4 vCPUs, summing to 42 s.", "Its runs, timed or not, include those on the perfect crystal, and the semilocal search for the defect's structures."]}}